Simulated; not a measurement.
{"formula": "Ba4Ag2N", "space_group": "P2_1/m", "property": "magnetic ground state among collinear orders", "method": {"name": "r²SCAN", "program": "dft", "known_error": "On metals with no moment on V to Ni or in an f shell in our tests, it told rightly whether a magnet has a net moment or is an antiferromagnet in 4 of 7, gave moments to 7 of 18 that have no magnetic order, and made weak magnets' moments several times too large. Its competing phases and elements may have used any of our builds. Put on one zero, their energies agreed within 0.13 meV per atom in nine of ten, but about one magnetic run in fifty ended in another state."}, "caution": "Some of these results are doubtful; see the notes after them.", "structure": {"cell": {"a": 7.866, "b": 7.935, "c": 9.445, "beta": 107.34}, "sites": [["Ba", "2e", 0.0727, 0.25, 0.3653], ["Ba", "2e", 0.0906, 0.25, 0.9274], ["Ba", "4f", 0.4717, 0.0124, 0.25], ["Ag", "2e", 0.7173, 0.25, 0.0547], ["Ag", "2e", 0.7518, 0.25, 0.5615], ["N", "2e", 0.2614, 0.25, 0.1949]], "relaxed_in": "r²SCAN", "starting_structure": "a calculated one from the Alexandria database"}, "values": {"magnetic_order": "ferromagnetic", "kind_of_order_is_decided_in_this_method": false, "net_moment_μB_per_formula_unit": 0.32, "magnetisation_T": 0.013, "spin_polarisation_at_fermi_level_percent": -20, "list_of_orders": [{"order": "parallel spins", "energy_meV_per_magnetic_atom": 0}, {"order": "no moments", "energy_meV_per_magnetic_atom": 9.7}]}, "ground_state": {"method": "r²SCAN", "program": "dft", "energy_above_hull_meV_per_atom": 69}, "notes_on_the_results": {"notes": ["By their coarse meshes of k-points, the list's energies can be several meV off.", "The polarisation is averaged over about 0.1 eV, and is negative since it favours the minority spin.", "The magnetic order is undecided, since no order with opposed spins was tried. The values are for parallel spins. The moment lies between the atoms. DFT often gives a metal weak moments that the real one lacks, so this one's may not be real.", "This is the lowest state found from two collinear starts. The list's distances and energies, per magnetic atom, are from rougher runs with fewer k-points, on the structure relaxed from parallel spins. With the two compared states relaxed and with the full k-points, the best other state lies 10.6 meV per magnetic atom higher. Most of the moment lies outside the spheres of the atoms that count as magnetic, so these energies aren't couplings between those atoms' spins. The atoms that count as magnetic here are half of the Ag."]}}